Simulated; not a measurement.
{"series": "Nb on Cd's site in different crystals", "what_changes": "the host, in order of its band gap", "about": "These values are gathered from the members' own records, and the series may have further members that aren't given here. A pair of members is compared in the methods that have both. The methods disagree on it if two put it in opposite orders, each by more than any stated margin, and it's otherwise too close to tell if one is within that margin. Signs are counted likewise. A percentage is null where the mean size is within the margin. Agreement between methods doesn't show that they're right.", "quantities": [{"quantity": "formation energy from the elements at 0 K, with the Fermi level in mid-gap, in eV", "methods_and_checks": ["The guest comes from its element at 0 K, and any atom that it replaces returns to its own, so no compound limits their chemical potentials. The Fermi level is in the middle of HSE06's gap, and each method has its own lowest charge there. The elements have r²SCAN's structures and magnetic orders in each method, but for weak moments and moves worth under 0.05 eV, and any change that r²SCAN found in a larger supercell is added in each. Unless it's noted otherwise, the r²SCAN and rev-vdW-DF2 values are VASP's, shifted by our DFT code's difference from it on single points in r²SCAN. The HSE06 value comes from the same code and supercells as its levels, with no dispersion forces. The rev-vdW-DF2 value comes from single points in VASP on r²SCAN's structures and spins, at each charge within 0.5 eV of the lowest in r²SCAN. HSE06's and rev-vdW-DF2's formation energies haven't been checked against measurements."], "members": [{"member": "CdSe (P6_3mc)", "note": "The charge in mid-gap is +1 in r²SCAN+rVV10, +2 in rev-vdW-DF2.", "r²SCAN+rVV10": 0.78, "rev-vdW-DF2": 0.98}, {"member": "CdTe (F-43m)", "note": "HSE06's value rests on elemental Nb, and a hybrid is poorly suited to a metal with partly filled d bands.", "r²SCAN+rVV10": 1.59, "HSE06": 1.53, "rev-vdW-DF2": 1.95}, {"member": "Mg3CdTe4 (P-43m)", "note": "HSE06's value rests on elemental Nb, and a hybrid is poorly suited to a metal with partly filled d bands.", "r²SCAN+rVV10": 1.97, "HSE06": 1.88, "rev-vdW-DF2": 2.35}], "agreement": {"margin": 0.1, "all methods": {"on_each_member's_sign": {"agree": 3, "disagree": 0}, "on_each_pair's_order": {"agree": 3, "disagree": 0}}, "rev-vdW-DF2 against r²SCAN+rVV10": {"on_each_member's_sign": {"agree": 3, "disagree": 0}, "on_each_pair's_order": {"agree": 3, "disagree": 0}, "mean_difference": 0.313, "mean_absolute_difference_as_percent_of_the_mean_size": 21.7, "mean_absolute_difference_in_changes_between_members_as_percent_of_their_mean_size": 15.1}, "HSE06 against r²SCAN+rVV10": {"on_each_member's_sign": {"agree": 2, "disagree": 0}, "on_each_pair's_order": {"agree": 1, "disagree": 0}, "mean_difference": -0.075, "mean_absolute_difference_as_percent_of_the_mean_size": 4.2, "mean_absolute_difference_in_changes_between_members_as_percent_of_their_mean_size": 7.9}}}, {"quantity": "the donor level, at which it stops being positive, in eV below the conduction-band bottom", "methods_and_checks": ["Each member is one guest atom in a supercell at one k-point, corrected for the cell's size, and usually by a larger cell in r²SCAN, which in narrow gaps has four. With VASP its structures were searched for in PBEsol and relaxed in r²SCAN, with rVV10 where that is named. The hybrids HSE06 and DD-RSH-CAM, in our DFT code, start mainly from those and from each other's, and r²SCAN's levels are set against HSE06's band edges, so the three aren't independent. Spin–orbit coupling is left out. Where an element has several sites, members may be on different ones. A value that isn't settled is left out, and the members' own records have further doubts. On 104 measured levels r²SCAN was 14% of the gap off on average, which passed our mark. It missed on 3d metals on a site and in Ge. On 105 measured levels HSE06 was 13% of the gap off on average, which passed our mark. It missed on 3d metals on a site, on interstitials and in Ge. On 98 measured levels DD-RSH-CAM was 16% of the gap off on average, which passed our mark. It missed on 3d metals on a site, on interstitials, in Ge, on single acceptors, on interstitial hydrogen and on 3d metals. The tests of the method as it's run here weren't blind: the calculation, and our rules for which values count, were refined after results on those cases had been seen, though nothing was fitted to them. In earlier blind tests against measurement, all three passed our mark on hydrogen and missed it on single donors, and r²SCAN passed it on 3d metals and missed it on single acceptors. A level in the gap is never negative, so the tally of signs says nothing here."], "members": [{"member": "CdTe (F-43m)", "r²SCAN+rVV10": 0.02, "HSE06": 0.06, "DD-RSH-CAM": 0.29}, {"member": "Mg3CdTe4 (P-43m)", "r²SCAN+rVV10": 0.8, "HSE06": 0.9, "DD-RSH-CAM": 1.27}], "agreement": {"margin": 0.05, "all methods": {"on_each_member's_sign": {"agree": 1, "disagree": 0, "too_close_to_tell": 1}, "on_each_pair's_order": {"agree": 1, "disagree": 0}}, "HSE06 against r²SCAN+rVV10": {"on_each_member's_sign": {"agree": 1, "disagree": 0, "too_close_to_tell": 1}, "on_each_pair's_order": {"agree": 1, "disagree": 0}, "mean_difference": 0.07, "mean_absolute_difference_as_percent_of_the_mean_size": 17.1, "mean_absolute_difference_in_changes_between_members_as_percent_of_their_mean_size": 7.7}, "DD-RSH-CAM against r²SCAN+rVV10": {"on_each_member's_sign": {"agree": 1, "disagree": 0, "too_close_to_tell": 1}, "on_each_pair's_order": {"agree": 1, "disagree": 0}, "mean_difference": 0.37, "mean_absolute_difference_as_percent_of_the_mean_size": 90.2, "mean_absolute_difference_in_changes_between_members_as_percent_of_their_mean_size": 25.6}}}]}